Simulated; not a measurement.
{"formula": "Sr2LaBiO6", "space_group": "C2/m", "property": "relaxed structure and formation energy", "method": {"name": "r²SCAN", "program": "dft", "known_error": "On oxides and halides in our tests, it missed measured formation enthalpies by 0.07 eV per atom and volumes by 1% on average. Its competing phases and elements may have used any of our builds. Put on one zero, their energies agreed within 0.13 meV per atom in nine of ten, but about one magnetic run in fifty ended in another state."}, "notes": ["The values with spin–orbit coupling rest on a further run, with no atom moved. All the others leave it out. In our tests on four compounds of Pb, formation energies lay 0.12 eV per atom below measured enthalpies on average without the coupling, and 0.03 below with it.", "The hull is built from a list of measured and predicted phases of these elements, in the same method. Most of those were relaxed by a learned potential and then loosely by DFT, which in a few left the potential's cell as it was.", "Without spin–orbit coupling, which lowers free atoms of Tl, Pb, Bi and Po, the cohesive energy is too high.", "A label such as O1 counts that element's sites, in the structure's order.", "The gap in r²SCAN is typically 20 to 30% too narrow, by our tests."], "structure": {"cell": {"a": 10.412, "b": 6.103, "c": 6.107, "beta": 124.15}, "sites": [["Sr", "4i", 0.246, 0, 0.7223], ["La", "2a", 0, 0, 0], ["Bi", "2d", 0, 0.5, 0.5], ["O", "4i", 0.2699, 0, 0.1567], ["O", "8j", 0.0656, 0.2598, 0.3337]], "relaxed_in": "r²SCAN", "before_relaxation": {"source": "a guess, made by putting other elements into a known structure and scaling its cell", "space_group": "C2/m", "cell": {"a": 10.635, "b": 6.163, "c": 6.196, "beta": 125.06}, "sites": [["Sr", "4i", 0.2486, 0, 0.741], ["La", "2a", 0, 0, 0], ["Bi", "2d", 0, 0.5, 0.5], ["O", "4i", 0.2634, 0, 0.1917], ["O", "8j", 0.0398, 0.261, 0.303]]}}, "values": {"formation_energy_eV_per_atom": -2.573, "energy_above_hull_meV_per_atom": 21, "cohesive_energy_eV_per_atom": 5.26, "band_gap_eV": 2.43, "gap_is_direct": false, "least_direct_gap_eV": 2.71, "density_g_per_cm3": 6.4, "volume_Å3_per_atom": 16.06, "magnetic_order": "none", "formation_energy_with_spin_orbit_eV_per_atom": -2.527, "band_gap_with_spin_orbit_eV": 2.45, "least_direct_gap_with_spin_orbit_eV": 2.75, "dimensions_of_bonding": 3, "is_polar": false, "nearest_neighbours_Å": {"Bi–O": 2.1, "La–O": 2.36, "Sr–O": 2.52}, "neighbours": {"Sr": "7 O (5 at 2.52 to 2.62 and 2 at 3.17 Å) [2 more O at 3.45 Å]", "La": "6 O (4 at 2.36 and 2 at 2.41 Å) [LaO₆ octahedron, angles 84 to 96°]", "Bi": "6 O (4 at 2.10 and 2 at 2.12 Å) [BiO₆ octahedron]", "O1": "1 Bi at 2.12 Å, 1 La at 2.41 Å and 3 Sr (1 at 2.52 and 2 at 3.17 Å)", "O2": "1 Bi at 2.10 Å, 1 La at 2.36 Å and 2 Sr at 2.58 and 2.62 Å"}, "shortest_distances_of_other_pairs_Å": {"Sr–Bi": 3.59, "Sr–La": 3.65}, "lowest_mixture_of_other_formulas": [{"formula": "Sr6Bi2O11", "space_group": "P1", "share_of_atoms": 0.633, "formation_energy_eV_per_atom": -2.376, "structure_is_by_analogy": true}, {"formula": "La3BiO7", "space_group": "Cmcm", "share_of_atoms": 0.367, "formation_energy_eV_per_atom": -2.929, "structure_is_from": "Alexandria"}], "energy_above_that_mixture_meV_per_atom": 5}, "notes_on_the_results": {"notes": ["DFT reaches this structure both by itself and after a learned potential has taken the relaxation's first steps. No distortion of lower symmetry was looked for, except any that an order of spins or orbitals brings, so the crystal may be unstable against one.", "Through its 7 O, Sr shares edges with 4 Sr, 3 La and 3 Bi, and corners with 2 Sr, 1 La and 1 Bi. Through its 6 O, La shares edges with 6 Sr, and corners with 2 Sr and 6 Bi. Through its 6 O, Bi shares edges with 6 Sr, and corners with 2 Sr and 6 La.", "The formation energy is relative to fcc Sr (ferromagnetic in r²SCAN, unlike the real metal; the moments lower that metal by about 8 meV per Sr atom), double hcp La, rhombohedral Bi and O₂ molecules.", "The crystal lies 21 meV per atom above another structure of this formula, one from the Materials Project in space group P2_1/c. That structure has a formation energy of −2.594 eV per atom and 15.9 Å³ per atom, and is listed with 20 atoms in its primitive cell. On its own mesh of k-points, that structure's gap is 2.5 eV in r²SCAN.", "No moments survive from a start with parallel spins.", "The band gap is indirect, from the zone-boundary point k = (0, 0, 0.5) to the zone-boundary point k = (1, 0, 0). The least direct gap lies at the zone-boundary point k = (1, 0, 0). Here k is in the reciprocal axes of the conventional cell."]}, "run_times": {"relaxation_and_ground_state": ["The learned potential PET-MAD, first guess at the structure, which DFT may not use (10 atoms): 11 s on 4 vCPUs (Intel Xeon).", "r²SCAN single point, 4 runs (10 atoms): from 9 s (60 k-points, spin-polarised) to 18 s (6×6×6 k-mesh) on 4 vCPUs (Intel Xeon), summing to 48 s.", "r²SCAN relaxation, 2 runs (10 atoms, 5 steps): 15 s (48 k-points) and 17 s (60 k-points) on 4 vCPUs (Intel Xeon).", "r²SCAN single point with band energies (10 atoms, 60 k-points, bands at 134 k-points): 8 s on 16 vCPUs (AMD EPYC).", "r²SCAN single point with band energies (10 atoms, 60 k-points, bands at 33 k-points): 9 s on 4 vCPUs (Intel Xeon).", "r²SCAN+SOC single point with band energies (10 atoms, 48 k-points, bands at 10 k-points): 7 s on 16 vCPUs (Intel Xeon).", "Together these used 11 vCPU-minutes."]}}